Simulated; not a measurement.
{"series": "N in silicides, between the sites", "what_changes": "the host", "about": "These values are gathered from the members' own records, and the series may have further members that aren't given here. A pair of members is compared in the methods that have both. The methods disagree on it if two put it in opposite orders, each by more than any stated margin, and it's otherwise too close to tell if one is within that margin. Signs are counted likewise. A percentage is null where the mean size is within the margin. Agreement between methods doesn't show that they're right.", "quantities": [{"quantity": "the static solution energy from the guest's element, in eV", "methods_and_checks": ["The guest's element is taken as N₂ gas. Calculated in VASP, in an ideal crystal, at r²SCAN's structures, which began from learned potentials' searches. The other methods are single points. We found no sound measurement for this sort of guest and host, so these values are unchecked."], "members": [{"member": "C49 TiSi₂", "r²SCAN": 1.12, "r²SCAN+rVV10": 1.02, "PBEsol": 0.95, "RPBE": 1.47}, {"member": "TiSi", "r²SCAN": 0.55, "r²SCAN+rVV10": 0.41, "PBEsol": 0.21, "RPBE": 0.9}, {"member": "TiSi₂", "r²SCAN": 0.57, "r²SCAN+rVV10": 0.47, "PBEsol": 0.49, "RPBE": 1.04}, {"member": "Ti₅Si₃", "r²SCAN": -3.88, "r²SCAN+rVV10": -4.07, "PBEsol": -4.06, "RPBE": -3.12}, {"member": "VSi₂", "r²SCAN": 1.75, "r²SCAN+rVV10": 1.65, "PBEsol": 1.6, "RPBE": 2.11}, {"member": "CoSi", "note": "Its own record lists a doubt.", "r²SCAN": 2.91, "r²SCAN+rVV10": 2.83, "PBEsol": 2.72, "RPBE": 3.1}, {"member": "NiSi", "r²SCAN": 1.86, "r²SCAN+rVV10": 1.76, "PBEsol": 1.74, "RPBE": 2.23}, {"member": "NiSi₂", "r²SCAN": 1.54, "r²SCAN+rVV10": 1.45, "PBEsol": 1.41, "RPBE": 1.81}, {"member": "Ni₃Si", "note": "Its own record lists a doubt.", "r²SCAN": 1.97, "r²SCAN+rVV10": 1.89, "PBEsol": 1.64, "RPBE": 2.23}, {"member": "ZrSi₂", "r²SCAN": 1.2, "r²SCAN+rVV10": 1.11, "PBEsol": 1.16, "RPBE": 1.57}, {"member": "NbSi₂", "r²SCAN": 1.48, "r²SCAN+rVV10": 1.39, "PBEsol": 1.4, "RPBE": 1.93}, {"member": "MoSi₂", "note": "Its own record lists a doubt.", "r²SCAN": 3.08, "r²SCAN+rVV10": 2.98, "PBEsol": 2.61, "RPBE": 3.15}, {"member": "Mo₃Si", "r²SCAN": 2.36, "r²SCAN+rVV10": 2.27, "PBEsol": 2.14, "RPBE": 2.6}, {"member": "RhSi", "r²SCAN": 2.06, "r²SCAN+rVV10": 1.99, "PBEsol": 1.97, "RPBE": 2.36}, {"member": "Pd₂Si", "r²SCAN": 1.95, "r²SCAN+rVV10": 1.87, "PBEsol": 1.97, "RPBE": 2.23}, {"member": "TaSi₂", "r²SCAN": 1.77, "r²SCAN+rVV10": 1.68, "PBEsol": 1.64, "RPBE": 2.15}, {"member": "WSi₂", "note": "Its own record lists a doubt.", "r²SCAN": 3.22, "r²SCAN+rVV10": 3.12, "PBEsol": 2.71, "RPBE": 3.24}, {"member": "IrSi", "r²SCAN": 1.76, "r²SCAN+rVV10": 1.67, "PBEsol": 1.65, "RPBE": 2.11}], "agreement": {"margin": 0.03, "all methods": {"on_each_member's_sign": {"agree": 18, "disagree": 0}, "on_each_pair's_order": {"agree": 140, "disagree": 3, "too_close_to_tell": 10}}, "r²SCAN+rVV10 against r²SCAN": {"on_each_member's_sign": {"agree": 18, "disagree": 0}, "on_each_pair's_order": {"agree": 148, "disagree": 0, "too_close_to_tell": 5}, "mean_difference": -0.0989, "mean_absolute_difference_as_percent_of_the_mean_size": 5.1, "mean_absolute_difference_in_changes_between_members_as_percent_of_their_mean_size": 1.7}, "PBEsol against r²SCAN": {"on_each_member's_sign": {"agree": 18, "disagree": 0}, "on_each_pair's_order": {"agree": 141, "disagree": 2, "too_close_to_tell": 10}, "mean_difference": -0.184, "mean_absolute_difference_as_percent_of_the_mean_size": 9.6, "mean_absolute_difference_in_changes_between_members_as_percent_of_their_mean_size": 11.0}, "RPBE against r²SCAN": {"on_each_member's_sign": {"agree": 18, "disagree": 0}, "on_each_pair's_order": {"agree": 145, "disagree": 1, "too_close_to_tell": 7}, "mean_difference": 0.324, "mean_absolute_difference_as_percent_of_the_mean_size": 16.7, "mean_absolute_difference_in_changes_between_members_as_percent_of_their_mean_size": 11.9}}}, {"quantity": "the static migration barrier in the easiest direction, in eV", "methods_and_checks": ["Calculated in VASP, in an ideal crystal, at r²SCAN's structures, which began from learned potentials' searches. The other methods are single points. A check against measurements of B, C, N or O in compounds had too few cases for a verdict."], "members": [{"member": "C49 TiSi₂", "note": "Its own record lists a doubt.", "r²SCAN": 1.12, "r²SCAN+rVV10": 1.12, "PBEsol": 1.1, "RPBE": 1.02}, {"member": "TiSi", "r²SCAN": 0.95, "r²SCAN+rVV10": 1.01, "PBEsol": 1.19, "RPBE": 0.94}, {"member": "TiSi₂", "r²SCAN": 1.02, "r²SCAN+rVV10": 1.01, "PBEsol": 0.85, "RPBE": 0.85}, {"member": "Ti₅Si₃", "r²SCAN": 3.15, "r²SCAN+rVV10": 3.23, "PBEsol": 3.25, "RPBE": 2.83}, {"member": "VSi₂", "r²SCAN": 0.8, "r²SCAN+rVV10": 0.79, "PBEsol": 0.54, "RPBE": 0.6}, {"member": "CoSi", "note": "Its own record lists a doubt.", "r²SCAN": 1.08, "r²SCAN+rVV10": 1.09, "PBEsol": 0.98, "RPBE": 0.94}, {"member": "NiSi", "note": "Its own record lists a doubt.", "r²SCAN": 0.91, "r²SCAN+rVV10": 0.91, "PBEsol": 0.83, "RPBE": 0.74}, {"member": "NiSi₂", "r²SCAN": 0.39, "r²SCAN+rVV10": 0.38, "PBEsol": 0.31, "RPBE": 0.28}, {"member": "Ni₃Si", "note": "Its own record lists a doubt.", "r²SCAN": 1.2, "r²SCAN+rVV10": 1.21, "PBEsol": 1.35, "RPBE": 1.04}, {"member": "ZrSi₂", "note": "With vacancies in equilibrium, r²SCAN has at most about 10^-1 of the guests as interstitials at 400 °C. Its own record lists a doubt.", "r²SCAN": 0.66, "r²SCAN+rVV10": 0.68, "PBEsol": 0.69, "RPBE": 0.66}, {"member": "NbSi₂", "r²SCAN": 1.18, "r²SCAN+rVV10": 1.18, "PBEsol": 0.93, "RPBE": 0.91}, {"member": "MoSi₂", "note": "Its own record lists a doubt.", "r²SCAN": 0.98, "r²SCAN+rVV10": 1.0, "PBEsol": 1.1, "RPBE": 0.99}, {"member": "Mo₃Si", "r²SCAN": 0.75, "r²SCAN+rVV10": 0.75, "PBEsol": 0.65, "RPBE": 0.65}, {"member": "RhSi", "r²SCAN": 0.89, "r²SCAN+rVV10": 0.89, "PBEsol": 0.88, "RPBE": 0.82}, {"member": "Pd₂Si", "note": "Its own record lists a doubt.", "r²SCAN": 1.08, "r²SCAN+rVV10": 1.13, "PBEsol": 1.11, "RPBE": 1.05}, {"member": "TaSi₂", "note": "Its own record lists a doubt.", "r²SCAN": 0.96, "r²SCAN+rVV10": 0.95, "PBEsol": 0.75, "RPBE": 0.71}, {"member": "WSi₂", "note": "Its own record lists a doubt.", "r²SCAN": 0.92, "r²SCAN+rVV10": 0.93, "PBEsol": 0.93, "RPBE": 0.86}, {"member": "IrSi", "r²SCAN": 1.23, "r²SCAN+rVV10": 1.23, "PBEsol": 1.12, "RPBE": 1.12}], "agreement": {"margin": 0.03, "all methods": {"on_each_member's_sign": {"agree": 18, "disagree": 0}, "on_each_pair's_order": {"agree": 112, "disagree": 21, "too_close_to_tell": 20}}, "r²SCAN+rVV10 against r²SCAN": {"on_each_member's_sign": {"agree": 18, "disagree": 0}, "on_each_pair's_order": {"agree": 138, "disagree": 0, "too_close_to_tell": 15}, "mean_difference": 0.0122, "mean_absolute_difference_as_percent_of_the_mean_size": 1.6, "mean_absolute_difference_in_changes_between_members_as_percent_of_their_mean_size": 5.8}, "PBEsol against r²SCAN": {"on_each_member's_sign": {"agree": 18, "disagree": 0}, "on_each_pair's_order": {"agree": 115, "disagree": 19, "too_close_to_tell": 19}, "mean_difference": -0.0394, "mean_absolute_difference_as_percent_of_the_mean_size": 10.7, "mean_absolute_difference_in_changes_between_members_as_percent_of_their_mean_size": 35.5}, "RPBE against r²SCAN": {"on_each_member's_sign": {"agree": 18, "disagree": 0}, "on_each_pair's_order": {"agree": 122, "disagree": 10, "too_close_to_tell": 21}, "mean_difference": -0.126, "mean_absolute_difference_as_percent_of_the_mean_size": 11.8, "mean_absolute_difference_in_changes_between_members_as_percent_of_their_mean_size": 24.0}}}, {"quantity": "log₁₀ of a lone interstitial's diffusivity in m²/s, in the fastest direction at 400 °C, by transition-state theory with the guest's own vibrations", "methods_and_checks": ["Calculated in VASP, in an ideal crystal, at r²SCAN's structures, which began from learned potentials' searches. The other methods are single points. A check against measurements of B, C, N or O in compounds had too few cases for a verdict."], "members": [{"member": "C49 TiSi₂", "note": "Its own record lists a doubt.", "r²SCAN": -14.1, "r²SCAN+rVV10": -14.2, "PBEsol": -14.0, "RPBE": -13.4}, {"member": "TiSi", "r²SCAN": -13.8, "r²SCAN+rVV10": -14.2, "PBEsol": -15.6, "RPBE": -13.7}, {"member": "TiSi₂", "r²SCAN": -13.7, "r²SCAN+rVV10": -13.6, "PBEsol": -12.5, "RPBE": -12.5}, {"member": "Ti₅Si₃", "r²SCAN": -29.9, "r²SCAN+rVV10": -30.5, "PBEsol": -30.6, "RPBE": -27.5}, {"member": "VSi₂", "r²SCAN": -12.6, "r²SCAN+rVV10": -12.5, "PBEsol": -10.7, "RPBE": -11.1}, {"member": "CoSi", "note": "Its own record lists a doubt.", "r²SCAN": -14.9, "r²SCAN+rVV10": -14.9, "PBEsol": -13.9, "RPBE": -13.8}, {"member": "NiSi", "note": "Its own record lists a doubt.", "r²SCAN": -13.2, "r²SCAN+rVV10": -13.3, "PBEsol": -12.7, "RPBE": -12.1}, {"member": "NiSi₂", "r²SCAN": -8.9, "r²SCAN+rVV10": -8.8, "PBEsol": -8.3, "RPBE": -8.3}, {"member": "Ni₃Si", "note": "Its own record lists a doubt.", "r²SCAN": -14.4, "r²SCAN+rVV10": -14.5, "PBEsol": -15.5, "RPBE": -13.2}, {"member": "ZrSi₂", "note": "With vacancies in equilibrium, r²SCAN has at most about 10^-1 of the guests as interstitials at 400 °C. Its own record lists a doubt.", "r²SCAN": -11.2, "r²SCAN+rVV10": -11.3, "PBEsol": -11.3, "RPBE": -11.1}, {"member": "NbSi₂", "r²SCAN": -14.8, "r²SCAN+rVV10": -14.8, "PBEsol": -13.0, "RPBE": -12.9}, {"member": "MoSi₂", "note": "Its own record lists a doubt.", "r²SCAN": -13.5, "r²SCAN+rVV10": -13.7, "PBEsol": -14.4, "RPBE": -13.6}, {"member": "Mo₃Si", "r²SCAN": -12.3, "r²SCAN+rVV10": -12.4, "PBEsol": -11.6, "RPBE": -11.6}, {"member": "RhSi", "r²SCAN": -13.0, "r²SCAN+rVV10": -13.0, "PBEsol": -12.9, "RPBE": -12.5}, {"member": "Pd₂Si", "note": "Its own record lists a doubt.", "r²SCAN": -14.9, "r²SCAN+rVV10": -15.3, "PBEsol": -15.1, "RPBE": -14.7}, {"member": "TaSi₂", "note": "Its own record lists a doubt.", "r²SCAN": -13.6, "r²SCAN+rVV10": -13.6, "PBEsol": -12.2, "RPBE": -11.9}, {"member": "WSi₂", "note": "Its own record lists a doubt.", "r²SCAN": -13.3, "r²SCAN+rVV10": -13.4, "PBEsol": -13.6, "RPBE": -13.0}, {"member": "IrSi", "r²SCAN": -15.4, "r²SCAN+rVV10": -15.4, "PBEsol": -14.6, "RPBE": -14.6}], "agreement": {"margin": 0.3, "all methods": {"on_each_member's_sign": {"agree": 18, "disagree": 0}, "on_each_pair's_order": {"agree": 105, "disagree": 21, "too_close_to_tell": 27}}, "r²SCAN+rVV10 against r²SCAN": {"on_each_member's_sign": {"agree": 18, "disagree": 0}, "on_each_pair's_order": {"agree": 129, "disagree": 0, "too_close_to_tell": 24}, "mean_difference": -0.106, "mean_absolute_difference_as_percent_of_the_mean_size": 1.0, "mean_absolute_difference_in_changes_between_members_as_percent_of_their_mean_size": 6.0}, "PBEsol against r²SCAN": {"on_each_member's_sign": {"agree": 18, "disagree": 0}, "on_each_pair's_order": {"agree": 108, "disagree": 19, "too_close_to_tell": 26}, "mean_difference": 0.278, "mean_absolute_difference_as_percent_of_the_mean_size": 5.9, "mean_absolute_difference_in_changes_between_members_as_percent_of_their_mean_size": 35.7}, "RPBE against r²SCAN": {"on_each_member's_sign": {"agree": 18, "disagree": 0}, "on_each_pair's_order": {"agree": 117, "disagree": 7, "too_close_to_tell": 29}, "mean_difference": 0.889, "mean_absolute_difference_as_percent_of_the_mean_size": 6.3, "mean_absolute_difference_in_changes_between_members_as_percent_of_their_mean_size": 23.9}}}]}